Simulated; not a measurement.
{"formula": "La6PdAu", "space_group": "I4/mmm", "property": "orbital make-up of the electronic states", "method": {"name": "r²SCAN, with Löwdin's projections of the states", "program": "our DFT code", "known_error": "In our tests on 61 crystals, our DFT code and VASP agreed within 0.05 eV on a centre and 1 point on a share nine times in ten, but another choice of orbitals often changes a share by 10 to 60% of itself, and typically moves a centre by 0.1 eV, or by 0.3 for an early metal's d and 0.7 for a metal's p."}, "notes": ["Our DFT code projects the states on free atoms' orbitals, made orthogonal by Löwdin's method, and our own script averages over energy, so counts and shares are approximate.", "A shell's centre is the mean energy of the middle 80% of its filled states, over all its element's atoms, and its marks are the means around their 10% and 90% points. Its count includes its share of the bonds, so a formally empty shell has one too.", "Energies are from the Fermi level, and states are counted down to −12 eV, or −17 for La 5d. A shell may have gaps between its marks, so its centre is a mean and needn't be a level. Weight in a distant band can pull a mark far out, and the centre too.", "Densities of states are of both spins, and are converged to about 5%, except beside narrow peaks and in dips. Those at the Fermi level are averaged over about 0.1 eV, so beside a steep edge they take in its tail.", "The rest of the states lies in shells that aren't named, such as most elements' outer s, or in no orbital, as between the atoms. Most metals' empty p shells aren't projected on, so their neighbours' counts and shares take in part of that weight.", "The d shell of La is wide enough to take in part of the neighbours' states, so its weight in the filled states and at the Fermi level can be too high.", "The f shell of La is empty in the free atom, so its count is mixed in from other states, and its weight in the filled states and at the Fermi level depends much on the projection.", "These states are calculated without spin–orbit coupling, which would split Au 5d."], "values": {"filled_shells": {"La 5d": {"electrons_per_atom": 2.3, "centre_eV": -1.13, "lower_mark_eV": -3.8, "upper_mark_eV": -0.2}, "La 4f": {"electrons_per_atom": 0.1, "centre_eV": -0.93, "lower_mark_eV": -3.7, "upper_mark_eV": -0.1}, "Pd 4d": {"electrons_per_atom": 9.2, "centre_eV": -3.08, "lower_mark_eV": -3.3, "upper_mark_eV": -2.5}, "Au 5d": {"electrons_per_atom": 9.5, "centre_eV": -4.96, "lower_mark_eV": -5.1, "upper_mark_eV": -4.7}}, "states_at_the_fermi_level_per_eV_per_atom": 1.15, "mean_states_per_eV_per_atom_in_ranges_from_the_fermi_level": {"−1.5 to 0 eV": 1.16, "−0.3 to 0 eV": 1.13, "0 to 0.3 eV": 1.0, "0 to 1.5 eV": 1.33}, "shares_at_the_fermi_level_percent": {"La 5d": 74, "La 4f": 8, "Pd 4d": 2, "Au 5d": 1, "the rest": 15}, "states_at_the_fermi_level_per_eV_per_atom_of_its_element": {"La 5d": 1.13, "La 4f": 0.13, "Pd 4d": 0.2, "Au 5d": 0.097}}, "structure": {"cell": {"a": 5.344, "c": 16.977}, "sites": [["La", "4e", 0, 0, 0.227], ["La", "8g", 0, 0.5, 0.1047], ["Pd", "2a", 0, 0, 0], ["Au", "2b", 0, 0, 0.5]], "relaxed_in": "r²SCAN", "starting_structure": "a calculated one from the Alexandria database"}, "ground_state": {"method": "r²SCAN", "program": "our DFT code", "energy_above_hull_meV_per_atom": 82, "magnetic_order": "none"}, "notes_on_the_results": {"notes": ["Within 1.5 eV of the Fermi level the density of states, per eV and atom and averaged over about 0.1 eV, is highest (2.16) at +1.30 eV. Within 1.5 eV of the Fermi level it is lowest (0.62) at the lower end of that range."]}, "run_times": {"this_property": ["Our DFT code, r²SCAN single point with density of states (8 atoms, 7×7×7 k-mesh, 13×13×13 k-mesh for the density of states): 36 s on 16 vCPUs (Intel Xeon)."]}}